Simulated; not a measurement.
{"formula": "CdV2O4", "space_group": "I4_1/a", "property": "altermagnetism and spin splitting", "method": {"name": "r²SCAN+U (U = 1 eV on V)", "program": "dft", "known_error": "Its classing of a given order agreed with a second analysis for all 137 antiferromagnets in our tests, so it is as sure as the calculated order and structure."}, "notes": ["These values belong to the calculated collinear order, which may well not be the real one, and another order would have others.", "The remaining notes are on the crystal's structure and ground state.", "In our tests on oxides, the gap in r²SCAN with a U missed measured ones by 0.5 eV on average, and was about as often too wide as too narrow.", "r²SCAN+U can choose the wrong magnetic order, or give one to a crystal that really has none.", "With a U, an order of the d orbitals can distort a crystal far more than it really does."], "structure": {"origin_choice": 2, "cell": {"a": 6.232, "c": 8.508}, "sites": [["Cd", "4a", 0, 0.25, 0.125], ["V", "8d", 0, 0, 0.5], ["O", "16f", 0.0096, 0.0369, 0.735]], "relaxed_in": "r²SCAN+U (U = 1 eV on V)", "starting_structure": "a measured one from the Crystallography Open Database"}, "values": {"is_altermagnet": false, "largest_spin_moment_within_a_sphere_μB": 1.54, "best_other_order_less_best_altermagnet_meV_per_magnetic_atom": -3.2}, "measured": ["Measured on CdV2O4 (I41/amd): ordered moment 1.19 μB (powder, for V)."], "ground_state": {"method": "r²SCAN+U", "program": "dft", "energy_above_hull_meV_per_atom": 0, "magnetic_order": "antiferromagnetic", "kind_of_order_is_decided_in_this_method": false}, "notes_on_the_results": {"notes": ["In the calculated order, spins are opposed in 1/4 of the V–V pairs at 3.06 Å and in all at 3.10 Å. The real crystal's pattern can be another.", "It isn't an altermagnet, since a translation takes one spin's atoms to the other's, which makes the two spins' bands the same at every k-point. Of the orders that were searched, the best altermagnet lies 3.2 meV per V higher. That compares the best order of each sort on the structure and k-points of the search's rougher runs, and so leaves out what each gains by relaxing.", "The remaining notes are on the crystal's structure and ground state.", "The crystal's relaxation began in space group Fd-3m with 14 atoms in the primitive cell, and didn't keep that symmetry."]}}